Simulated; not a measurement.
{"formula": "Ag2HgSnTeS3", "space_group": "Cm", "property": "Pockels effect", "method": {"name": "r²SCAN perturbation theory for χ⁽²⁾, the Raman tensors and the Born charges, and r²SCAN+rVV10 finite displacements for the vibrations at Γ, in a clamped cell at 0 K and at low optical frequency", "program": "The DFT code, with our own scripts for combining those by Veithen, Gonze and Ghosez's formula", "known_error": "The error of these figures isn't known, since our tests against measurement counted no such run."}, "notes": ["A direction in square brackets is a lattice vector's.", "Where a cation has a lone pair, as Pb, Bi and Sn can, r²SCAN can greatly overstate the polar distortion, as it did in PbTiO₃ and Sn₂P₂S₆.", "The values leave out spin–orbit coupling.", "The remaining notes are on the crystal's structure and ground state.", "The ground state's two gaps alone don't show whether spin–orbit coupling has inverted the bands.", "r²SCAN+rVV10 puts Cu's and Ag's filled d levels too high, so such a compound's gap is typically 0.6 to 1.1 eV too narrow, and can close."], "caution": "Some of these results are doubtful; see the notes after them.", "values": {"largest_r_pm_per_V": null, "largest_n3r_pm_per_V": null, "largest_n3r_over_the_permittivity_along_the_field_pm_per_V": null}, "structure": {"cell": {"a": 8.44, "b": 8.132, "c": 7.344, "beta": 124.21}, "sites": [["Ag", "4b", 0, 0.204, 0], ["Hg", "2a", 0.4547, 0, 0.4688], ["Sn", "2a", 0.9543, 0, 0.4653], ["Te", "2a", 0.3462, 0, 0.7582], ["S", "2a", 0.8293, 0, 0.6902], ["S", "4b", 0.3541, 0.2622, 0.2224]], "relaxed_in": "r²SCAN+rVV10", "starting_structure": "a calculated one from the Open Quantum Materials Database"}, "ground_state": {"method": "r²SCAN+rVV10", "program": "dft", "energy_above_hull_meV_per_atom": 49, "magnetic_order": "none"}, "notes_on_the_results": {"notes": ["This run failed a check, so its figures are only in these notes, as calculated, and aren't given as values. In r²SCAN+rVV10 the gap is only 0.11 eV, under our limit of 0.3 eV, below which a response of third order may be far off. In r²SCAN+rVV10 the least direct gap is only 0.11 eV, under our limit of 0.7 eV, below which a response of third order depends strongly on the gap, and may not be converged. In r²SCAN+rVV10 the least direct gap is only 0.11 eV, under our limit of 0.3 eV, below which the response to a field may not be converged.", "The electrons' response keeps r²SCAN's own gap, which is about 0.1 eV on its k-mesh, though a mesh can miss the band edges. The cell is clamped, as above its acoustic resonances, so the part that a piezoelectric strain adds is left out.", "r in pm/V, with its electrons' and its ions' parts in brackets, and x along a, y along b and z normal to both: r₄₂ = −22.6 (−29.3, +6.79), r₂₁ = +17.0 (+11.4, +5.62), r₆₂ = +13.9 (+12.9, +1.02), r₅₁ = −10.8 (−7.78, −3.06), r₁₃ = −10.8 (−7.73, −3.05), r₃₃ = −8.95 (−10.3, +1.33), and the other independent entries are smaller.", "The largest coefficient for any polarisation of the light and direction of the field is 30.3 pm/V, for light polarised along [011] and a field at θ = 74° from z and φ = 115° from x. The clamped permittivity along that field is 18.0.", "Of that coefficient, taken as positive, the electrons give +36.0 pm/V and the ions −5.72. The ions' largest part comes from the vibration at 38 cm⁻¹ (−3.62 pm/V, with its kinetic energy 83% on Ag and 12% on S).", "The electrons' refractive index n at low frequency is 3.092 for light polarised at θ = 24° from z and φ = 180° from x; 3.112 at θ = 66° from z and φ = 0° from x; 3.288 along b (x lies along a, and z is normal to a and b). A field E changes the refractive index n by −n³rE/2.", "The product n³r reaches 994 pm/V, for about the same light and field as r.", "The ratio of n³r to the clamped permittivity along the field reaches 59.4 pm/V, for light polarised at θ = 61° from z and φ = 111° from x, and a field at θ = 55° from z and φ = 133° from x. There n is 3.219, the clamped permittivity is 15.4, and r is 27.4 pm/V, of which the electrons give +34.9 pm/V and the ions −7.50. The ions' largest parts come from the vibrations at 38 cm⁻¹ (−2.37 pm/V, with its kinetic energy 83% on Ag and 12% on S) and 339 cm⁻¹ (−2.21 pm/V, with 80% on S and 19% on Sn)."]}, "run_times": {"this_property": ["r²SCAN DFPT Raman tensors and χ⁽²⁾ with their ground state (8 atoms, 48 k-points, 448-point k-mesh for the density and further k-points of its own for the field's response): 22 min on 16 vCPUs (AMD EPYC).", "r²SCAN+rVV10 finite-difference Γ-point phonons with their ground state, 2 runs (8 atoms): 2.8 min (180 k-points) and 11 min (800 k-points) on 16 vCPUs (AMD EPYC).", "r²SCAN DFPT permittivity and Born charges with their ground state (8 atoms, 180 k-points, further k-points of its own for the field's response): 3.2 min on 16 vCPUs (AMD EPYC).", "Together these used 10 vCPU-hours."]}}